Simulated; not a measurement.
{"series": "Exchange of hydroxide, oxide or water for L, with a charge of 0, to give Hf(IV) with 3 × L, at a net charge of −2", "what_changes": "the ligand L", "about": "These values are gathered from the members' own records, and the series may have further members that aren't given here. A pair of members is compared in the methods that have both. The methods disagree on it if two put it in opposite orders, each by more than any stated margin, and it's otherwise too close to tell if one is within that margin. Signs are counted likewise. A percentage is null where the mean size is within the margin. Agreement between methods doesn't show that they're right.", "quantities": [{"quantity": "log₁₀ K of exchange, with 12 outer waters", "methods_and_checks": ["Single points in def2-TZVPD and SMD water, with any CCSD(T) in a local approximation (DLPNO) and near its basis limit, on B3LYP-D4's structures and vibrations of the lowest forms that a learned potential proposed, at 25 °C. Any CCSD(T) has ωB97M-V's outer waters. All methods share their arrangements, which scatter by about 6 kJ/mol a solute, so small differences between members may be chance. We found too few measured constants of this sort to check it. As a rough guide, this is the check of our binding constants. Against 553 binding constants that were measured, or follow from measured constants, ωB97M-V's values with 12 outer waters were 2.5 powers of ten off on average (50% of their mean size), with a mean error of +1.8."], "members": [{"member": "fluoride, as HF", "note": "[HfF₂(OH)₄]²⁻ + HF ⇌ [HfF₃(OH)₃]²⁻ + H₂O.", "ωB97M-V": 8.8, "PBE0-D3(BJ)": 8.3, "r²SCAN-D4": 7.6, "CCSD(T)": 8.7}, {"member": "oxalate, as C₂H₂O₄", "note": "[Hf(C₂O₄)₂(OH)₂(H₂O)]²⁻ + C₂H₂O₄ ⇌ [Hf(C₂O₄)₃(H₂O)₂]²⁻ + H₂O.", "ωB97M-V": 13.1, "PBE0-D3(BJ)": 12.0, "r²SCAN-D4": 11.4}, {"member": "peroxide, as H₂O₂", "note": "[Hf(HO₂)(O₂)(OH)₃(H₂O)]²⁻ + H₂O₂ ⇌ [Hf(HO₂)₂(O₂)(OH)₂]²⁻ + 2 H₂O.", "ωB97M-V": 1.8, "PBE0-D3(BJ)": 3.9, "r²SCAN-D4": 3.3, "CCSD(T)": 3.1}], "agreement": {"margin": 0.5, "all methods": {"on_each_member's_sign": {"agree": 3, "disagree": 0}, "on_each_pair's_order": {"agree": 3, "disagree": 0}}, "PBE0-D3(BJ) against ωB97M-V": {"on_each_member's_sign": {"agree": 3, "disagree": 0}, "on_each_pair's_order": {"agree": 3, "disagree": 0}, "mean_difference": 0.167, "mean_absolute_difference_as_percent_of_the_mean_size": 15.6, "mean_absolute_difference_in_changes_between_members_as_percent_of_their_mean_size": 28.3}, "r²SCAN-D4 against ωB97M-V": {"on_each_member's_sign": {"agree": 3, "disagree": 0}, "on_each_pair's_order": {"agree": 3, "disagree": 0}, "mean_difference": -0.467, "mean_absolute_difference_as_percent_of_the_mean_size": 18.6, "mean_absolute_difference_in_changes_between_members_as_percent_of_their_mean_size": 28.3}, "CCSD(T) against ωB97M-V": {"on_each_member's_sign": {"agree": 2, "disagree": 0}, "on_each_pair's_order": {"agree": 1, "disagree": 0}, "mean_difference": 0.6, "mean_absolute_difference_as_percent_of_the_mean_size": 13.2, "mean_absolute_difference_in_changes_between_members_as_percent_of_their_mean_size": 20.0}}}, {"quantity": "log₁₀ K of exchange, with no outer waters", "methods_and_checks": ["Single points in def2-TZVPD and SMD water, with any CCSD(T) in a local approximation (DLPNO) and near its basis limit, on B3LYP-D4's structures and vibrations of the lowest forms that a learned potential proposed, at 25 °C. Each species' form was chosen by ωB97M-V, allowing for outer waters, and so needn't be its lowest without them, or in another method. We found too few measured constants of this sort to check it. As a rough guide, this is the check of our binding constants. Against 553 binding constants that were measured, or follow from measured constants, ωB97M-V's values with no outer waters were 9.3 powers of ten off on average (185% of their mean size), with a mean error of +9.3."], "members": [{"member": "fluoride, as HF", "note": "[HfF₂(OH)₄]²⁻ + HF ⇌ [HfF₃(OH)₃]²⁻ + H₂O.", "ωB97M-V": 12.2, "PBE0-D3(BJ)": 12.2, "r²SCAN-D4": 12.5, "LC-ωPBE-D3(BJ)": 12.7, "CCSD(T)": 12.1}, {"member": "oxalate, as C₂H₂O₄", "note": "[Hf(C₂O₄)₂(OH)₂(H₂O)]²⁻ + C₂H₂O₄ ⇌ [Hf(C₂O₄)₃(H₂O)₂]²⁻ + H₂O.", "ωB97M-V": 14.5, "PBE0-D3(BJ)": 13.7, "r²SCAN-D4": 13.9, "LC-ωPBE-D3(BJ)": 14.3}, {"member": "peroxide, as H₂O₂", "note": "[Hf(HO₂)(O₂)(OH)₃(H₂O)]²⁻ + H₂O₂ ⇌ [Hf(HO₂)₂(O₂)(OH)₂]²⁻ + 2 H₂O.", "ωB97M-V": 3.3, "PBE0-D3(BJ)": 4.0, "r²SCAN-D4": 3.8, "LC-ωPBE-D3(BJ)": 3.6, "CCSD(T)": 4.6}], "agreement": {"margin": 0.5, "all methods": {"on_each_member's_sign": {"agree": 3, "disagree": 0}, "on_each_pair's_order": {"agree": 3, "disagree": 0}}, "PBE0-D3(BJ) against ωB97M-V": {"on_each_member's_sign": {"agree": 3, "disagree": 0}, "on_each_pair's_order": {"agree": 3, "disagree": 0}, "mean_difference": -0.0333, "mean_absolute_difference_as_percent_of_the_mean_size": 5.0, "mean_absolute_difference_in_changes_between_members_as_percent_of_their_mean_size": 13.4}, "r²SCAN-D4 against ωB97M-V": {"on_each_member's_sign": {"agree": 3, "disagree": 0}, "on_each_pair's_order": {"agree": 3, "disagree": 0}, "mean_difference": 0.0667, "mean_absolute_difference_as_percent_of_the_mean_size": 4.7, "mean_absolute_difference_in_changes_between_members_as_percent_of_their_mean_size": 9.8}, "LC-ωPBE-D3(BJ) against ωB97M-V": {"on_each_member's_sign": {"agree": 3, "disagree": 0}, "on_each_pair's_order": {"agree": 3, "disagree": 0}, "mean_difference": 0.2, "mean_absolute_difference_as_percent_of_the_mean_size": 3.3, "mean_absolute_difference_in_changes_between_members_as_percent_of_their_mean_size": 6.2}, "CCSD(T) against ωB97M-V": {"on_each_member's_sign": {"agree": 2, "disagree": 0}, "on_each_pair's_order": {"agree": 1, "disagree": 0}, "mean_difference": 0.6, "mean_absolute_difference_as_percent_of_the_mean_size": 9.0, "mean_absolute_difference_in_changes_between_members_as_percent_of_their_mean_size": 15.7}}}, {"quantity": "the product's shortest bond from the centre to that ligand, in Å", "methods_and_checks": ["B3LYP-D4 in C-PCM water, with no outer waters. Each species' form was chosen by ωB97M-V, allowing for outer waters, and so needn't be its lowest without them, or in another method."], "members": [{"member": "fluoride, as HF", "note": "In [HfF₃(OH)₃]²⁻.", "B3LYP-D4": 2.062}, {"member": "oxalate, as C₂H₂O₄", "note": "In [Hf(C₂O₄)₃(H₂O)₂]²⁻.", "B3LYP-D4": 2.177}, {"member": "peroxide, as H₂O₂", "note": "In [Hf(HO₂)₂(O₂)(OH)₂]²⁻.", "B3LYP-D4": 2.067}]}]}